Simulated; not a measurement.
{"subject": "Diffusion of Sn along the coincidence interface of Mo(110) with β-Si3N4(0001)", "series": ["Solutes and the host's own atoms diffusing along the coincidence interface of Mo(110) with β-Si3N4(0001), in which the moving element changes", "Diffusion of Sn along interfaces of Mo (bcc), in which the liner or cap changes"], "method": "Plane-wave PAW r²SCAN, at a cutoff of 510 eV, with no spin–orbit coupling, zero-point energy, tunnelling or entropy. The periodic cell has 202 sites and one defect, 7.7 Å from its images. Its size is fixed, as are the atoms at its second interface, 13.0 Å away through the Mo and 12.1 Å on the other side. The perfect crystal's cell has 128 sites, and meshes that are about as dense. A learned potential proposed the defect's forms and the hops between them, some of several atoms at once, from 4.5 Å into the Mo, where heights are negative, to 1.0 Å beyond the interface. The guest wasn't tried on the sites of the Si3N4 or inside that, where it may lie lower. An optimiser of ours then relaxed on r²SCAN's forces the forms that might be lowest, and the forms and saddles of the lowest routes, aiming at 0.03 eV/Å, on 3 k-points and with a Gaussian smearing of 0.25 eV. Those runs had no spin. It passed by those of the host's hops that the potential, corrected by the case's DFT results, put about 0.3 eV or more under their route's top. For some lesser hop it found only a path that stays under the route's top, and no saddle. Hops in which atoms pass from site to site in a ring round the cell were left out. Each relaxed hop was traced from end to end, in steps that move no atom by more than about 1 Å, so a short one may have no points but its ends and its top. No frequencies were calculated. Each energy is a single point on 24 k-points, with a search for lower electronic states, extrapolated from a smearing of 0.15 eV. There the program solves a few k-points and interpolates to the rest, and the search's trials take a coarser mesh. The other methods are such single points on r²SCAN's deciding structures, on 24 k-points, scaled to their own volume of Mo: PBEsol (480 eV, lengths × 0.9932) and RPBE (480 eV, lengths × 1.008). Lengths, charges and moments are r²SCAN's. A route is a chain of hops that carries Sn on without end, at least partly along the named direction, and its migration barrier is its highest point over that defect's lowest form. A guest and its vacancy or extra atom travel together, within about half the cell's width, so routes on which they part are left out. Each activation energy counts from the lowest state in its own cell, so where the interface binds the mover it can have a higher one than the crystal and still carry more. An activation energy adds the cost of forming that defect from the lowest state of Sn in the same cell, with the host's atoms taken from or given to the perfect crystal.", "known_errors": "In random cases without a gap, a second search, twice as hard and on another potential, changed the easiest direction's value by 0.03 eV on average (2% of the mean value), and by over 0.1 eV in 4 of 32, and the other direction's by 0.02 eV on average (1% of the mean value), and by over 0.1 eV in 3 of 32. In tests, mostly of metals' grain boundaries, a new search in a cell of about twice the area changed the easiest direction's value by 0.15 eV on average (8% of the mean value), and by over 0.1 eV in 7 of 12, and the other direction's by 0.13 eV on average (6% of the mean value), and by over 0.1 eV in 3 of 11. One ordered boundary or interface at 0 K isn't a real one, which is more disordered and has many routes.", "lab_check": "This sort missed its lab check, of activation energies along wires' interfaces. Differences between liners or caps were off by 0.39 eV, or 128% of their measured size. Real liners and caps are often amorphous, and ours are crystals.", "clean_interface": {"method": "r²SCAN", "surface_cells_of_wire_and_partner": [15, 2], "angle_between_their_shortest_lattice_vectors_deg": 19.5, "wire_strain_percent": 0, "partner_principal_strains_percent": [3.6, 1.5], "wire_thickness_A": 13.0, "partner_thickness_A": 12.1, "wire_atoms_in_a_full_layer": 15, "wire_atoms_added_at_the_interface": 0, "wires_outer_layers": [{"atoms": 15, "spacing_from_the_partners_first_layer_A": 1.93}], "pairs_across_the_interface": {"Mo-N": {"shortest_A": 2.11, "within_2.7_A": {"pairs_per_nm2": 15.2, "mean_A": 2.3}}, "Mo-Si": {"shortest_A": 2.39, "within_3.18_A": {"pairs_per_nm2": 18.0, "mean_A": 2.68}}}, "work_of_parting_one_layer_within_the_wire_J_m2": 5.85, "found_by": "learned potentials' searches over translations and the number of the wire's atoms, with the lowest forms relaxed in r²SCAN. The orientation and termination were chosen, and the interface was kept sharp."}, "doubts": ["Some of these results are doubtful; see the notes after them."], "in_the_perfect_crystal": [{"defect": "Sn on a site", "searched": {"PET-MAD": {"starts": 5, "forms": 1}, "r²SCAN": {"forms": 1}}, "forms": [{"form": "A", "Sn": {"neighbours_A": {"Mo": [2.8, 2.8, 2.8, 2.8, 2.8, 2.8, 2.8, 2.8, 3.14, 3.14, 3.14, 3.14, 3.14, 3.14]}, "next_atom_beyond_those_A": 4.47, "Voronoi_volume_A3": 16.5, "from_the_nearest_Mo_site_A": 0.0, "Bader_charge_e": -0.22}, "over_the_lowest_form_eV": {"r²SCAN": 0.0}}], "lowest_form_over_the_lowest_state_of_Sn_here_eV": {"r²SCAN": 0.0, "PBEsol": 0.0, "RPBE": 0.0}}, {"defect": "Sn in place of Mo, with one Mo vacancy", "searched": {"PET-MAD": {"starts": 25, "forms": 6, "paths": 15}, "r²SCAN": {"forms": 2, "paths": 2}}, "forms": [{"form": "A", "Sn": {"neighbours_A": {"Mo": [2.75, 2.75, 2.75, 2.87, 2.87, 2.87, 3.0, 3.0, 3.0, 3.01, 3.29, 3.29, 3.3]}, "next_atom_beyond_those_A": 4.22, "Voronoi_volume_A3": 18.6, "from_the_nearest_Mo_site_A": 0.28, "Bader_charge_e": -0.2}, "emptiest_Mo_site_before_it_was_emptied": {"neighbours_A": {"Mo": [2.73, 2.73, 2.73, 2.73, 2.73, 2.73, 2.73, 2.73, 3.15, 3.15, 3.15, 3.15, 3.15, 3.15]}, "next_atom_beyond_those_A": 4.46, "Voronoi_volume_A3": 15.6}, "nearest_atom_to_that_site_now_A": 2.45, "Sn_to_that_A": 2.45, "over_the_lowest_form_eV": {"r²SCAN": 0.0}}, {"form": "B", "Sn": {"neighbours_A": {"Mo": [2.8, 2.8, 2.8, 2.8, 2.8, 2.8, 2.81, 2.81, 3.12, 3.12, 3.12, 3.13, 3.15, 3.15]}, "next_atom_beyond_those_A": 4.45, "Voronoi_volume_A3": 16.5, "from_the_nearest_Mo_site_A": 0.02, "Bader_charge_e": -0.22}, "emptiest_Mo_site_before_it_was_emptied": {"neighbours_A": {"Mo": [2.73, 2.73, 2.73, 2.73, 2.73, 2.73, 2.73, 2.73, 3.15, 3.15, 3.15, 3.15, 3.15, 3.15]}, "next_atom_beyond_those_A": 4.46, "Voronoi_volume_A3": 15.6}, "nearest_atom_to_that_site_now_A": 2.68, "Sn_to_that_A": 4.43, "over_the_lowest_form_eV": {"r²SCAN": 0.63}}], "lowest_form_over_the_lowest_state_of_Sn_here_eV": {"r²SCAN": 2.4, "PBEsol": 2.34, "RPBE": 2.14}, "main_hops": [{"hop": 1, "between_forms": ["A", "A"], "atoms_that_move_A": [["Sn", 2.18]], "Sn_at_the_top": {"neighbours_A": {"Mo": [2.72, 2.72, 2.72, 2.72, 2.72, 2.72]}, "next_atom_beyond_those_A": 3.41, "Voronoi_volume_A3": 20.2, "Bader_charge_e": -0.08}, "top_over_its_two_ends_eV": {"r²SCAN": [0.61, 0.61]}, "top_over_the_lowest_form_eV": {"r²SCAN": 0.61}}, {"hop": 2, "between_forms": ["A", "B"], "atoms_that_move_A": [["Mo", 2.67]], "Mo_at_the_top": {"neighbours_A": {"Mo": [2.63, 2.67, 2.67, 2.7, 2.7, 2.78, 3.18, 3.18], "Sn": [3.08]}, "next_atom_beyond_those_A": 3.58, "Voronoi_volume_A3": 19.2, "Bader_charge_e": 0.11}, "top_over_its_two_ends_eV": {"r²SCAN": [1.75, 1.12]}, "top_over_the_lowest_form_eV": {"r²SCAN": 1.75}}], "lowest_route_in_any_direction": {"hops_in_a_repeat": 7, "repeat_A": 2.74, "highest_hop": 2, "migration_barrier_eV": {"r²SCAN": 1.75, "PBEsol": 1.65, "RPBE": 1.58}}}, {"defect": "Sn as an interstitial, or on a site beside an interstitial Mo atom", "not_calculated": "The learned potential put this defect's forms, and any routes that it found, over 1 eV above another's."}], "at_the_interface": [{"defect": "Sn on a site", "searched": {"PET-MAD": {"starts": 46, "forms": 30}, "r²SCAN": {"forms": 1}}, "forms": [{"form": "A", "Sn": {"height_A": -0.88, "neighbours_A": {"Mo": [2.71, 2.77, 2.8, 2.8, 2.86, 2.9, 3.12, 3.17, 3.19, 3.26], "N": [2.98, 3.34, 3.35], "Si": [3.29]}, "next_atom_beyond_those_A": 3.62, "Voronoi_volume_A3": 18.5, "from_the_nearest_Mo_site_A": 0.19, "Bader_charge_e": -0.02}, "over_the_lowest_form_eV": {"r²SCAN": 0.0}}], "lowest_form_over_the_lowest_state_of_Sn_here_eV": {"r²SCAN": 0.0, "PBEsol": 0.0, "RPBE": 0.0}}, {"defect": "Sn in place of Mo, with one Mo vacancy", "searched": {"PET-MAD": {"starts": 330, "forms": 342, "paths": 847}, "r²SCAN": {"forms": 41, "paths": 23, "further_tops_looked_at": 16}}, "forms": [{"form": "A", "Sn": {"height_A": -0.93, "neighbours_A": {"Mo": [2.76, 2.82, 2.88, 2.91, 2.96, 3.02, 3.05, 3.32, 3.37], "N": [3.04, 3.22, 3.44], "Si": [3.26]}, "next_atom_beyond_those_A": 3.56, "Voronoi_volume_A3": 20.3, "from_the_nearest_Mo_site_A": 0.44, "Bader_charge_e": 0.05}, "emptiest_Mo_site_before_it_was_emptied": {"height_A": -1.04, "neighbours_A": {"N": [2.29], "Mo": [2.62, 2.62, 2.7, 2.71, 2.8, 2.94, 2.98, 3.04], "Si": [2.67, 2.74]}, "next_atom_beyond_those_A": 3.2, "Voronoi_volume_A3": 15.0}, "nearest_atom_to_that_site_now_A": 2.19, "Sn_to_that_A": 2.19, "over_the_lowest_form_eV": {"r²SCAN": 0.0}}, {"form": "B", "Sn": {"height_A": -0.96, "neighbours_A": {"Mo": [2.71, 2.79, 2.87, 2.92, 2.95, 2.95, 3.08, 3.39], "Si": [2.84], "N": [2.99, 3.18]}, "next_atom_beyond_those_A": 3.51, "Voronoi_volume_A3": 19.6, "from_the_nearest_Mo_site_A": 0.61, "Bader_charge_e": -0.01}, "emptiest_Mo_site_before_it_was_emptied": {"height_A": -1.04, "neighbours_A": {"N": [2.29], "Mo": [2.62, 2.62, 2.7, 2.71, 2.8, 2.94, 2.98, 3.04], "Si": [2.67, 2.74]}, "next_atom_beyond_those_A": 3.2, "Voronoi_volume_A3": 15.0}, "nearest_atom_to_that_site_now_A": 2.02, "Sn_to_that_A": 2.02, "host_atoms_well_off_their_sites": 1, "over_the_lowest_form_eV": {"r²SCAN": 0.1}}, {"form": "C", "Sn": {"height_A": -0.88, "neighbours_A": {"N": [2.38], "Mo": [2.76, 2.79, 2.81, 2.85, 2.95, 3.01, 3.13, 3.17], "Si": [2.96, 3.13]}, "next_atom_beyond_those_A": 3.27, "Voronoi_volume_A3": 18.6, "from_the_nearest_Mo_site_A": 0.18, "Bader_charge_e": 0.21}, "emptiest_Mo_site_before_it_was_emptied": {"height_A": -0.81, "neighbours_A": {"N": [2.15, 2.15]}, "next_atom_beyond_those_A": 2.57, "Voronoi_volume_A3": 13.9}, "nearest_atom_to_that_site_now_A": 1.83, "Sn_to_that_A": 2.56, "host_atoms_well_off_their_sites": 2, "over_the_lowest_form_eV": {"r²SCAN": 0.71}}, {"form": "D", "Sn": {"height_A": -0.92, "neighbours_A": {"N": [2.67], "Mo": [2.75, 2.77, 2.81, 2.81, 2.83, 2.84]}, "next_atom_beyond_those_A": 3.15, "Voronoi_volume_A3": 18.4, "from_the_nearest_Mo_site_A": 0.15, "Bader_charge_e": -0.03}, "emptiest_Mo_site_before_it_was_emptied": {"height_A": -0.81, "neighbours_A": {"N": [2.15, 2.15]}, "next_atom_beyond_those_A": 2.57, "Voronoi_volume_A3": 13.9}, "nearest_atom_to_that_site_now_A": 2.0, "Sn_to_that_A": 2.93, "over_the_lowest_form_eV": {"r²SCAN": 1.74}}, {"form": "E", "Sn": {"height_A": -1.08, "neighbours_A": {"Mo": [2.71, 2.72, 2.74, 2.81, 2.82, 2.83, 3.05, 3.11, 3.49], "Si": [2.76, 3.17], "N": [2.81, 3.05]}, "next_atom_beyond_those_A": 3.94, "Voronoi_volume_A3": 17.7, "from_the_nearest_Mo_site_A": 0.27, "Bader_charge_e": -0.02}, "emptiest_Mo_site_before_it_was_emptied": {"height_A": -0.77, "neighbours_A": {"N": [2.12]}, "next_atom_beyond_those_A": 2.7, "Voronoi_volume_A3": 15.9}, "nearest_atom_to_that_site_now_A": 2.34, "Sn_to_that_A": 2.94, "host_atoms_well_off_their_sites": 1, "over_the_lowest_form_eV": {"r²SCAN": 2.13}}, {"form": "F", "Sn": {"height_A": -0.8, "neighbours_A": {"N": [2.28], "Mo": [2.7, 2.83, 2.85, 2.86, 2.91, 2.93], "Si": [2.88]}, "next_atom_beyond_those_A": 3.2, "Voronoi_volume_A3": 19.2, "from_the_nearest_Mo_site_A": 0.25, "Bader_charge_e": 0.2}, "emptiest_Mo_site_before_it_was_emptied": {"height_A": -0.95, "neighbours_A": {"N": [2.4], "Si": [2.65], "Mo": [2.65, 2.69, 2.69, 2.7, 2.73, 2.83]}, "next_atom_beyond_those_A": 3.11, "Voronoi_volume_A3": 15.8}, "nearest_atom_to_that_site_now_A": 2.52, "Sn_to_that_A": 2.97, "over_the_lowest_form_eV": {"r²SCAN": 2.21}}], "lowest_form_over_the_lowest_state_of_Sn_here_eV": {"r²SCAN": 0.94, "PBEsol": 1.02, "RPBE": 0.79}, "main_hops": [{"hop": 1, "between_forms": ["D", "E"], "atoms_that_move_A": [["Sn", 2.94]], "Sn_at_the_top": {"height_A": -0.54, "neighbours_A": {"N": [2.11], "Mo": [2.53, 2.62, 2.75]}, "next_atom_beyond_those_A": 3.08, "Voronoi_volume_A3": 21.2, "Bader_charge_e": 0.44}, "top_over_its_two_ends_eV": {"r²SCAN": [1.59, 1.2]}, "top_over_the_lowest_form_eV": {"r²SCAN": 3.33}}, {"hop": 2, "between_forms": ["one that isn't listed", "E"], "atoms_that_move_A": [["Mo", 2.68], ["Sn", 0.82]], "Sn_at_the_top": {"height_A": -1.1, "neighbours_A": {"Mo": [2.68, 2.74, 2.75, 2.78, 2.81, 2.84, 2.91, 3.24], "Si": [2.72, 3.34], "N": [2.92, 2.97]}, "next_atom_beyond_those_A": 3.52, "Voronoi_volume_A3": 17.6, "Bader_charge_e": -0.07}, "top_over_the_lowest_form_eV": {"r²SCAN": 3.41}}, {"hop": 3, "between_forms": ["C", "F"], "atoms_that_move_A": [["Mo", 2.88], ["Si", 0.99]], "Mo_at_the_top": {"height_A": -1.41, "neighbours_A": {"Mo": [2.38, 2.57, 2.58], "Si": [2.45]}, "next_atom_beyond_those_A": 2.84, "Voronoi_volume_A3": 17.8, "Bader_charge_e": -0.02}, "top_over_its_two_ends_eV": {"r²SCAN": [2.72, 1.23]}, "top_over_the_lowest_form_eV": {"r²SCAN": 3.43}}], "lowest_route_along_[-111]": {"hops_in_a_repeat": 36, "repeat_A": {"[-111]": 13.64, "[1-12]": 7.72}, "highest_hop": 3, "migration_barrier_eV": {"r²SCAN": 3.43, "PBEsol": 3.58, "RPBE": 3.26}}, "lowest_route_along_[1-12]": {"hops_in_a_repeat": 36, "repeat_A": {"[-111]": 13.64, "[1-12]": 7.72}, "highest_hop": 3, "migration_barrier_eV": {"r²SCAN": 3.43, "PBEsol": 3.58, "RPBE": 3.26}}}, {"defect": "Sn as an interstitial, or on a site beside an interstitial Mo atom", "searched": {"PET-MAD": {"starts": 316, "forms": 147, "paths": 980}, "r²SCAN": {"forms": 47, "paths": 23, "further_tops_looked_at": 31}}, "forms": [{"form": "A", "Sn": {"height_A": -0.91, "neighbours_A": {"Mo": [2.73, 2.75, 2.77, 2.78, 2.87, 2.9, 3.07, 3.15, 3.21, 3.3], "N": [2.98, 3.38, 3.39], "Si": [3.35]}, "next_atom_beyond_those_A": 3.68, "Voronoi_volume_A3": 18.6, "from_the_nearest_Mo_site_A": 0.21, "Bader_charge_e": -0.06}, "Mo_atom_farthest_off_a_site": {"height_A": 0.83, "neighbours_A": {"N": [2.24, 2.25, 2.32], "Mo": [2.45, 2.49], "Si": [2.68, 2.73]}, "next_atom_beyond_those_A": 2.85, "Voronoi_volume_A3": 14.2, "from_the_nearest_Mo_site_A": 2.33}, "Sn_to_that_A": 4.88, "host_atoms_well_off_their_sites": 1, "over_the_lowest_form_eV": {"r²SCAN": 0.0}}, {"form": "B", "Sn": {"height_A": -1.11, "neighbours_A": {"Si": [2.53], "Mo": [2.71, 2.73, 2.78, 2.79, 2.84, 2.9, 2.92, 3.07, 3.17, 3.22], "N": [2.97]}, "next_atom_beyond_those_A": 3.66, "Voronoi_volume_A3": 17.4, "from_the_nearest_Mo_site_A": 0.19, "Bader_charge_e": -0.2}, "Mo_atom_farthest_off_a_site": {"height_A": 0.47, "neighbours_A": {"N": [2.12, 2.22, 2.24], "Mo": [2.35, 2.42], "Si": [2.43, 2.65]}, "next_atom_beyond_those_A": 2.74, "Voronoi_volume_A3": 12.3, "from_the_nearest_Mo_site_A": 1.8}, "Sn_to_that_A": 4.44, "host_atoms_well_off_their_sites": 1, "over_the_lowest_form_eV": {"r²SCAN": 3.16}}, {"form": "C", "Sn": {"height_A": 0.01, "neighbours_A": {"N": [2.27, 2.77, 2.92], "Mo": [2.53, 2.55, 2.75, 2.89, 2.97]}, "next_atom_beyond_those_A": 3.01, "Voronoi_volume_A3": 16.0, "from_the_nearest_Mo_site_A": 1.36, "Bader_charge_e": 0.33}, "host_atoms_well_off_their_sites": 2, "over_the_lowest_form_eV": {"r²SCAN": 3.65}}, {"form": "D", "Sn": {"height_A": -0.27, "neighbours_A": {"N": [2.4, 2.7], "Mo": [2.55, 2.62, 2.71, 2.79, 2.83, 3.03], "Si": [2.87, 2.89]}, "next_atom_beyond_those_A": 3.21, "Voronoi_volume_A3": 15.9, "from_the_nearest_Mo_site_A": 1.35, "Bader_charge_e": 0.17}, "Mo_atom_farthest_off_a_site": {"height_A": -1.29, "neighbours_A": {"Mo": [2.39, 2.47, 2.62, 2.77, 2.8, 3.02], "Si": [2.55], "Sn": [2.62]}, "next_atom_beyond_those_A": 3.14, "Voronoi_volume_A3": 15.5, "from_the_nearest_Mo_site_A": 1.48}, "Sn_to_that_A": 2.62, "host_atoms_well_off_their_sites": 2, "over_the_lowest_form_eV": {"r²SCAN": 4.28}}, {"form": "E", "Sn": {"height_A": -0.16, "neighbours_A": {"N": [2.0]}, "next_atom_beyond_those_A": 2.55, "Voronoi_volume_A3": 15.8, "from_the_nearest_Mo_site_A": 1.38, "Bader_charge_e": 0.25}, "host_atoms_well_off_their_sites": 1, "over_the_lowest_form_eV": {"r²SCAN": 5.3}}], "lowest_form_over_the_lowest_state_of_Sn_here_eV": {"r²SCAN": 0.71, "PBEsol": 0.74, "RPBE": 0.87}, "main_hops": [{"hop": 1, "between_forms": ["one that isn't listed", "one that isn't listed"], "atoms_that_move_A": [["Mo", 2.55], ["Mo", 2.36], ["Sn", 2.32]], "Sn_at_the_top": {"height_A": -1.19, "neighbours_A": {"Mo": [2.59, 2.61, 2.63, 2.68, 2.7, 2.7], "Si": [2.64]}, "next_atom_beyond_those_A": 3.1, "Voronoi_volume_A3": 16.7, "Bader_charge_e": -0.22}, "top_over_the_lowest_form_eV": {"r²SCAN": 5.28}}, {"hop": 2, "between_forms": ["D", "B"], "atoms_that_move_A": [["Sn", 3.43], ["Mo", 3.38], ["Mo", 2.44], ["Mo", 1.44], ["Mo", 1.08]], "Sn_at_the_top": {"height_A": -0.77, "neighbours_A": {"N": [2.12]}, "next_atom_beyond_those_A": 2.59, "Voronoi_volume_A3": 17.7, "Bader_charge_e": 0.29}, "top_over_its_two_ends_eV": {"r²SCAN": [1.01, 2.12]}, "top_over_the_lowest_form_eV": {"r²SCAN": 5.28}}, {"hop": 3, "between_forms": ["one that isn't listed", "one that isn't listed"], "atoms_that_move_A": [["Sn", 2.72], ["Mo", 1.14]], "Sn_at_the_top": {"height_A": 0.18, "neighbours_A": {"N": [1.97]}, "next_atom_beyond_those_A": 2.48, "Voronoi_volume_A3": 17.1, "Bader_charge_e": 0.43}, "top_over_the_lowest_form_eV": {"r²SCAN": 5.59}}, {"hop": 4, "between_forms": ["one that isn't listed", "one that isn't listed"], "atoms_that_move_A": [["Sn", 3.9]], "Sn_at_the_top": {"height_A": 0.32, "neighbours_A": {"N": [2.01, 2.76], "Mo": [2.4, 2.5, 2.77], "Si": [2.6, 2.64, 2.69]}, "next_atom_beyond_those_A": 3.09, "Voronoi_volume_A3": 16.4, "Bader_charge_e": 0.4}, "top_over_the_lowest_form_eV": {"r²SCAN": 5.64}}, {"hop": 5, "between_forms": ["C", "E"], "atoms_that_move_A": [["Sn", 2.13], ["Mo", 1.41], ["Mo", 1.14]], "Sn_at_the_top": {"height_A": 0.08, "neighbours_A": {"N": [1.99]}, "next_atom_beyond_those_A": 2.47, "Voronoi_volume_A3": 15.7, "Bader_charge_e": 0.51}, "top_over_its_two_ends_eV": {"r²SCAN": [2.04, 0.38]}, "top_over_the_lowest_form_eV": {"r²SCAN": 5.69}}], "lowest_route_along_[-111]": {"hops_in_a_repeat": 21, "repeat_A": {"[-111]": 13.64, "[1-12]": 0.0}, "highest_hop": 5, "migration_barrier_eV": {"r²SCAN": 5.69, "PBEsol": 5.82, "RPBE": 5.29}}, "lowest_route_along_[1-12]": {"hops_in_a_repeat": 10, "repeat_A": {"[-111]": 0.0, "[1-12]": 7.72}, "highest_hop": 2, "migration_barrier_eV": {"r²SCAN": 5.28, "PBEsol": 5.47, "RPBE": 4.96}}}], "result": {"in the perfect crystal": {"carried_in_r²SCAN_by": "Sn in place of Mo, with one Mo vacancy", "activation_energy_eV": {"r²SCAN": 4.16, "PBEsol": 3.99, "RPBE": 3.72}}, "along [-111]": {"carried_in_r²SCAN_by": "Sn in place of Mo, with one Mo vacancy", "activation_energy_eV": {"r²SCAN": 4.37, "PBEsol": 4.6, "RPBE": 4.04}}, "along [1-12]": {"carried_in_r²SCAN_by": "Sn in place of Mo, with one Mo vacancy", "activation_energy_eV": {"r²SCAN": 4.37, "PBEsol": 4.6, "RPBE": 4.04}}, "segregation_energy_eV_negative_if_bound": {"r²SCAN": -1.11, "PBEsol": -1.05, "RPBE": -1.13}, "easiest_top_over_the_lowest_state_in_the_perfect_crystal_eV": {"r²SCAN": 3.26, "PBEsol": 3.54, "RPBE": 2.92}, "easiest_direction_less_the_perfect_crystal_eV": {"r²SCAN": 0.22, "PBEsol": 0.6, "RPBE": 0.33}, "agreement": "The methods agree on the sign. In r²SCAN, PBEsol and RPBE the activation energy is higher along the interface. They span 0.38 eV, or 63% of the largest.", "with_the_segregation_energy_counted": {"about": "That difference plus the segregation energy is the change in the activation energy of the flux of Sn, while it's dilute and in equilibrium with the perfect crystal. A strongly bound one soon fills its sites, and then gains less.", "easiest_direction_less_the_perfect_crystal_eV": {"r²SCAN": -0.9, "PBEsol": -0.45, "RPBE": -0.8}, "agreement": "The methods agree on the sign. In r²SCAN, PBEsol and RPBE that flux has a lower activation energy along the interface. They span 0.45 eV, or 50% of the largest."}, "log10_rates": {"about": "The common logarithm of (kT/h) exp(−E/kT), per second, with that activation energy as E. The prefactor is assumed, and entropies and correlation are left out, so it may be off by a few powers of ten.", "at_100_C": {"easiest direction": {"r²SCAN": -46.1, "PBEsol": -49.2, "RPBE": -41.7, "spread": 7.5}, "perfect crystal": {"r²SCAN": -43.3, "PBEsol": -41.0, "RPBE": -37.4, "spread": 5.9}}, "at_400_C": {"easiest direction": {"r²SCAN": -19.6, "PBEsol": -21.3, "RPBE": -17.1, "spread": 4.2}, "perfect crystal": {"r²SCAN": -18.0, "PBEsol": -16.7, "RPBE": -14.7, "spread": 3.3}}}}, "structures": {"of": "Sn in place of Mo, with one Mo vacancy, at the interface, relaxed in r²SCAN", "cell_A": [[0.0, 7.7175, 0.0], [-13.6428, 0.0, 0.0], [-1.589, -1.1952, 25.0863]], "interface_at_z_A": 12.54, "symbols": "Si Si Si N N N N Si Si Si N N N N Si Si Si N N N N Si Si Si N N N N Mo Mo Mo Mo Mo Mo Mo Mo Mo Mo Mo Mo Mo Mo Mo Si Si Si N N N N Si Si Si N N N N Si Si Si N N N N Si Si Si N N N N Si Si Si N N N N Si Si Si N N N N Si Si Si N N N N Si Si Si N N N N Si Si Si N N N N Si Si Si N N N N Si Si Si N N N N Si Si Si N N N N Mo Mo Mo Mo Mo Mo Mo Mo Mo Mo Mo Mo Mo Mo Mo Mo Mo Mo Mo Mo Mo Mo Mo Mo Mo Mo Mo Mo Mo Mo Mo Mo Mo Mo Mo Mo Mo Mo Mo Mo Mo Mo Mo Mo Mo Mo Mo Mo Mo Mo Mo Mo Mo Mo Mo Mo Mo Mo Mo Mo Mo Mo Mo Mo Mo Mo Mo Mo Mo Mo Mo Mo Mo Sn", "lowest_form_A": [[9.63, -4.1, 22.18], [-1.19, -5.26, 22.12], [12.06, -2.25, 22.22], [11.38, -3.87, 22.22], [2.11, -6.22, 22.03], [4.59, -2.75, 22.1], [0.18, -2.31, 22.12], [2.8, -7.81, 22.19], [5.65, -1.38, 22.23], [5.24, -6.07, 22.21], [4.56, -7.69, 22.33], [8.88, -2.52, 22.06], [11.42, -6.69, 22.07], [7.01, -6.26, 22.09], [4.11, -3.5, 23.59], [1.15, -2.23, 23.54], [1.59, -5.35, 23.43], [2.31, -3.69, 23.6], [11.53, -1.48, 23.74], [9.19, -5.05, 23.57], [-0.11, -5.2, 23.43], [10.86, -7.47, 23.51], [8.02, -6.38, 23.5], [8.47, -1.66, 23.51], [9.13, -7.75, 23.43], [4.64, -5.18, 23.58], [2.15, -8.51, 23.64], [6.74, -1.38, 23.62], [0.75, -1.39, 0.42], [13.55, -6.65, 0.54], [12.49, -4.07, 0.39], [3.42, -1.67, 0.67], [2.6, -6.6, 0.42], [1.51, -4.14, 0.4], [6.21, -1.46, 0.73], [5.22, -6.84, 0.3], [4.5, -4.03, 0.4], [8.9, -1.39, 0.49], [7.96, -6.63, 0.38], [7.21, -4.07, 0.36], [11.67, -1.36, 0.4], [10.69, -6.55, 0.6], [9.84, -3.82, 0.47], [9.61, -4.16, 13.49], [-0.58, -4.32, 13.53], [12.55, -1.59, 13.42], [11.36, -3.98, 13.28], [2.13, -6.3, 13.38], [4.78, -2.79, 13.61], [0.12, -2.74, 13.79], [2.76, -7.96, 13.59], [5.74, -1.37, 13.6], [5.16, -6.14, 13.58], [4.52, -7.78, 13.66], [9.02, -2.51, 13.5], [11.28, -7.02, 13.1], [6.91, -6.37, 13.42], [4.12, -3.66, 14.93], [1.28, -2.52, 15.03], [1.64, -5.48, 14.87], [2.37, -3.87, 14.87], [11.74, -1.27, 14.93], [9.1, -4.93, 14.96], [-0.1, -5.23, 14.95], [10.88, -7.48, 14.77], [8.01, -6.31, 14.82], [8.46, -1.6, 14.87], [9.12, -7.69, 14.69], [4.78, -5.27, 15.02], [2.26, -1.07, 15.02], [6.72, -1.39, 15.03], [9.65, -4.04, 16.35], [12.46, -5.25, 16.3], [12.16, -2.22, 16.34], [11.42, -3.83, 16.26], [2.09, -6.32, 16.35], [4.6, -2.83, 16.4], [0.27, -2.42, 16.45], [2.83, -7.92, 16.43], [5.66, -1.42, 16.42], [5.31, -6.12, 16.42], [4.59, -7.73, 16.41], [8.93, -2.43, 16.34], [11.37, -6.64, 16.26], [7.07, -6.28, 16.33], [4.06, -3.66, 17.83], [1.25, -2.42, 17.87], [1.56, -5.45, 17.77], [2.29, -3.84, 17.81], [11.64, -1.38, 17.79], [9.13, -4.87, 17.8], [-0.21, -5.3, 17.77], [10.88, -7.5, 17.72], [8.07, -6.28, 17.77], [8.4, -1.59, 17.79], [9.12, -7.7, 17.73], [4.82, -5.25, 17.85], [2.32, -1.02, 17.88], [6.64, -1.43, 17.86], [9.64, -4.04, 19.25], [12.44, -5.27, 19.21], [12.1, -2.23, 19.26], [11.4, -3.85, 19.23], [2.06, -6.28, 19.22], [4.57, -2.81, 19.26], [0.23, -2.37, 19.29], [2.83, -7.87, 19.3], [5.63, -1.4, 19.3], [5.31, -6.09, 19.29], [4.59, -7.7, 19.33], [8.88, -2.45, 19.23], [11.38, -6.69, 19.19], [7.07, -6.25, 19.22], [4.05, -3.63, 20.7], [1.22, -2.37, 20.71], [1.55, -5.4, 20.62], [2.27, -3.79, 20.72], [11.58, -1.41, 20.72], [9.13, -4.9, 20.69], [-0.22, -5.27, 20.64], [10.86, -7.53, 20.64], [8.05, -6.29, 20.66], [8.38, -1.61, 20.67], [9.1, -7.71, 20.68], [4.79, -5.24, 20.73], [2.3, -8.68, 20.75], [6.62, -1.41, 20.74], [13.46, -2.75, 2.6], [12.55, -0.18, 2.67], [11.65, -5.28, 2.66], [2.54, -2.81, 2.68], [1.64, -0.21, 2.64], [0.72, -5.33, 2.7], [5.31, -2.8, 2.74], [4.38, -0.18, 2.68], [3.47, -5.36, 2.58], [8.03, -2.75, 2.73], [7.13, -7.83, 2.72], [6.22, -5.32, 2.6], [10.74, -2.71, 2.68], [9.82, -0.16, 2.68], [8.92, -5.28, 2.68], [12.54, -4.03, 4.91], [11.63, -1.46, 4.91], [10.72, -6.61, 4.91], [1.62, -4.06, 4.89], [0.71, -1.48, 4.89], [-0.2, -6.62, 4.89], [4.36, -4.06, 4.88], [3.44, -1.47, 4.9], [2.54, -6.63, 4.89], [7.1, -4.05, 4.91], [6.18, -1.47, 4.92], [5.26, -6.61, 4.88], [9.83, -4.04, 4.92], [8.9, -1.47, 4.92], [8.01, -6.6, 4.89], [11.61, -5.31, 7.15], [10.71, -2.74, 7.16], [9.82, -7.9, 7.15], [0.7, -5.34, 7.11], [-0.22, -2.76, 7.14], [12.52, -7.9, 7.14], [3.44, -5.35, 7.1], [2.52, -2.77, 7.1], [1.59, -7.92, 7.12], [6.17, -5.32, 7.13], [5.25, -2.77, 7.11], [4.34, -7.91, 7.12], [8.9, -5.32, 7.13], [8.0, -2.75, 7.15], [7.07, -7.9, 7.14], [10.67, -6.63, 9.37], [9.79, -4.03, 9.42], [8.83, -1.47, 9.42], [-0.26, -6.6, 9.34], [12.5, -4.04, 9.4], [11.59, -1.48, 9.44], [2.52, -6.63, 9.31], [1.56, -4.11, 9.29], [0.69, -1.51, 9.37], [5.25, -6.62, 9.34], [4.3, -4.05, 9.34], [3.42, -1.49, 9.3], [7.96, -6.67, 9.32], [7.05, -4.02, 9.32], [6.14, -1.51, 9.35], [9.81, -7.79, 11.79], [8.81, -5.32, 11.42], [7.96, -2.64, 11.64], [12.52, -7.85, 11.52], [11.53, -5.42, 11.69], [10.68, -2.68, 11.6], [1.54, -7.78, 11.5], [0.67, -5.39, 11.52], [4.39, -7.91, 11.42], [3.4, -5.42, 11.56], [7.1, -7.83, 11.61], [6.16, -5.28, 11.48], [5.2, -2.9, 11.62], [2.24, -2.79, 11.62]], "top_of_the_easiest_route_A": [[9.63, -4.1, 22.18], [-1.19, -5.26, 22.12], [12.06, -2.25, 22.22], [11.38, -3.87, 22.22], [2.11, -6.22, 22.03], [4.59, -2.75, 22.1], [0.18, -2.31, 22.12], [2.8, -7.81, 22.19], [5.65, -1.38, 22.23], [5.24, -6.07, 22.21], [4.56, -7.69, 22.33], [8.88, -2.52, 22.06], [11.42, -6.69, 22.07], [7.01, -6.26, 22.09], [4.11, -3.5, 23.59], [1.15, -2.23, 23.54], [1.59, -5.35, 23.43], [2.31, -3.69, 23.6], [11.53, -1.48, 23.74], [9.19, -5.05, 23.57], [-0.11, -5.2, 23.43], [10.86, -7.47, 23.51], [8.02, -6.38, 23.5], [8.47, -1.66, 23.51], [9.13, -7.75, 23.43], [4.64, -5.18, 23.58], [2.15, -8.51, 23.64], [6.74, -1.38, 23.62], [0.75, -1.39, 0.42], [13.55, -6.65, 0.54], [12.49, -4.07, 0.39], [3.42, -1.67, 0.67], [2.6, -6.6, 0.42], [1.51, -4.14, 0.4], [6.21, -1.46, 0.73], [5.22, -6.84, 0.3], [4.5, -4.03, 0.4], [8.9, -1.39, 0.49], [7.96, -6.63, 0.38], [7.21, -4.07, 0.36], [11.67, -1.36, 0.4], [10.69, -6.55, 0.6], [9.84, -3.82, 0.47], [9.38, -4.13, 13.56], [-1.44, -5.35, 13.48], [11.94, -2.31, 13.68], [11.14, -3.87, 13.54], [2.12, -6.36, 13.42], [4.35, -2.76, 13.47], [-0.02, -2.57, 13.69], [2.7, -8.05, 13.56], [5.52, -1.42, 13.57], [5.08, -6.12, 13.57], [4.44, -7.76, 13.62], [8.67, -2.56, 13.6], [11.06, -6.71, 13.47], [6.82, -6.39, 13.48], [3.9, -3.67, 14.9], [1.09, -2.51, 14.97], [1.43, -5.52, 14.8], [2.15, -3.9, 14.83], [11.44, -1.39, 15.04], [8.93, -4.96, 15.01], [-0.36, -5.41, 14.89], [10.66, -7.54, 14.92], [7.87, -6.35, 14.88], [8.22, -1.64, 14.96], [8.91, -7.76, 14.85], [4.68, -5.24, 15.0], [2.13, -1.09, 15.01], [6.48, -1.47, 15.01], [9.51, -4.08, 16.39], [12.32, -5.33, 16.35], [12.0, -2.28, 16.44], [11.28, -3.89, 16.35], [1.92, -6.32, 16.31], [4.42, -2.83, 16.37], [0.12, -2.44, 16.44], [2.68, -7.91, 16.4], [5.48, -1.42, 16.43], [5.18, -6.11, 16.42], [4.44, -7.72, 16.4], [8.75, -2.49, 16.39], [11.23, -6.71, 16.37], [6.93, -6.31, 16.38], [3.94, -3.66, 17.82], [1.14, -2.43, 17.85], [1.46, -5.46, 17.75], [2.18, -3.85, 17.8], [11.52, -1.42, 17.87], [9.03, -4.91, 17.84], [-0.3, -5.32, 17.77], [10.76, -7.54, 17.81], [7.96, -6.32, 17.8], [8.28, -1.63, 17.82], [9.0, -7.74, 17.8], [4.71, -5.25, 17.86], [2.2, -1.02, 17.86], [6.51, -1.45, 17.84], [9.57, -4.07, 19.27], [12.37, -5.29, 19.23], [12.04, -2.26, 19.31], [11.33, -3.87, 19.27], [2.0, -6.28, 19.2], [4.49, -2.81, 19.26], [0.17, -2.39, 19.3], [2.75, -7.88, 19.28], [5.55, -1.4, 19.3], [5.23, -6.09, 19.3], [4.51, -7.7, 19.32], [8.79, -2.48, 19.24], [11.32, -6.7, 19.23], [6.99, -6.27, 19.26], [4.01, -3.63, 20.71], [1.2, -2.37, 20.7], [1.52, -5.4, 20.62], [2.24, -3.79, 20.72], [11.54, -1.42, 20.75], [9.1, -4.92, 20.71], [-0.24, -5.28, 20.64], [10.82, -7.54, 20.67], [8.02, -6.3, 20.67], [8.34, -1.62, 20.68], [9.06, -7.72, 20.69], [4.76, -5.24, 20.74], [2.26, -8.68, 20.75], [6.58, -1.41, 20.73], [13.51, -2.73, 2.59], [12.6, -0.17, 2.66], [11.7, -5.26, 2.64], [2.6, -2.8, 2.68], [1.7, -0.19, 2.63], [0.77, -5.32, 2.68], [5.36, -2.78, 2.74], [4.43, -0.16, 2.68], [3.52, -5.35, 2.57], [8.07, -2.73, 2.72], [7.17, -7.81, 2.71], [6.26, -5.3, 2.6], [10.78, -2.69, 2.66], [9.86, -0.15, 2.68], [8.96, -5.26, 2.67], [12.63, -4.0, 4.86], [11.72, -1.43, 4.87], [10.81, -6.58, 4.88], [1.73, -4.03, 4.86], [0.83, -1.45, 4.86], [-0.09, -6.58, 4.85], [4.46, -4.02, 4.9], [3.54, -1.45, 4.89], [2.65, -6.59, 4.88], [7.18, -4.02, 4.92], [6.26, -1.43, 4.92], [5.35, -6.58, 4.88], [9.9, -4.0, 4.88], [8.98, -1.43, 4.9], [8.08, -6.58, 4.89], [11.76, -5.28, 7.05], [10.82, -2.68, 7.08], [9.94, -7.83, 7.12], [0.86, -5.28, 7.06], [-0.04, -2.7, 7.05], [12.67, -7.86, 7.04], [3.57, -5.28, 7.1], [2.66, -2.72, 7.14], [1.78, -7.87, 7.06], [6.31, -5.27, 7.14], [5.38, -2.7, 7.14], [4.49, -7.86, 7.12], [9.04, -5.28, 7.12], [8.12, -2.69, 7.14], [7.2, -7.84, 7.15], [10.93, -6.58, 9.37], [9.97, -4.0, 9.31], [9.04, -1.4, 9.38], [0.01, -6.63, 9.16], [12.7, -3.87, 9.13], [11.76, -1.42, 9.26], [2.72, -6.52, 9.26], [1.8, -4.01, 9.44], [0.88, -1.42, 9.33], [5.42, -6.51, 9.36], [4.49, -3.98, 9.37], [3.58, -1.4, 9.37], [8.15, -6.6, 9.36], [7.24, -3.98, 9.32], [6.34, -1.44, 9.4], [10.0, -7.66, 11.71], [9.14, -5.24, 11.35], [8.16, -2.64, 11.65], [10.93, -2.69, 11.45], [1.74, -7.31, 11.42], [-0.77, -5.15, 11.13], [0.22, -2.84, 11.69], [4.52, -7.77, 11.39], [3.24, -5.21, 11.82], [2.78, -2.49, 11.62], [7.31, -7.76, 11.65], [6.38, -5.29, 11.52], [5.42, -2.88, 11.54], [12.76, -7.95, 11.58]]}, "notes_on_the_results": {"doubts": ["For Sn as an interstitial, or on a site beside an interstitial Mo atom, at the interface: its highest hop along [1-12] moves 5 atoms at once, by 11.8 Å in all, in a cell only 7.7 Å wide, so its barrier may depend on that width."]}, "run_times": ["search for forms and paths on the learned potential PET-MAD, 37 runs (127 to 203 atoms): 2 to 3,852 s each on 8 vCPUs (AMD EPYC, AMD EPYC 9755, Intel Xeon).", "search for forms and paths on the learned potential PET-MAD, 4 runs (201 to 203 atoms): 48 to 11,291 s each on 16 vCPUs (AMD EPYC, Intel Xeon, Intel Xeon 6975P-C).", "force constants on the learned potential PET-MAD, from which DFT's optimiser starts, 33 runs (201 to 203 atoms): 50 to 544 s each on 8 vCPUs (AMD EPYC, AMD EPYC 9755, Intel Xeon).", "r²SCAN relaxations of forms, paths and saddles in the DFT code, 42 runs (201 to 203 atoms): 24 to 365 s each on one H100.", "r²SCAN single point, with a search for lower electronic states, in the DFT code, 25 runs (127 to 203 atoms): 34 to 63 s each on one H100.", "PBEsol stresses of the perfect crystal, for its lattice, in the DFT code (1 atoms): 5 s on 16 vCPUs (AMD EPYC).", "PBEsol single point, with a search for lower electronic states, in the DFT code, 12 runs (127 to 203 atoms): 25 to 37 s each on one H100.", "RPBE stresses of the perfect crystal, for its lattice, in the DFT code (1 atoms): 4 s on 16 vCPUs (AMD EPYC).", "RPBE single point, with a search for lower electronic states, in the DFT code, 12 runs (127 to 203 atoms): 19 to 37 s each on one H100.", "r²SCAN single point, with a search for lower electronic states, in the DFT code (202 atoms): 45 s on one H200.", "PBEsol single point, with a search for lower electronic states, in the DFT code (202 atoms): 24 s on one H200.", "RPBE single point, with a search for lower electronic states, in the DFT code (202 atoms): 27 s on one H200.", "r²SCAN relaxations of forms, paths and saddles in the DFT code, 5 runs (127 to 128 atoms): 399 to 1,361 s each on 8 vCPUs (AMD EPYC 9755).", "r²SCAN single point, with a search for lower electronic states, in the DFT code (128 atoms): 387 s on 16 vCPUs (AMD EPYC).", "PBEsol single point, with a search for lower electronic states, in the DFT code (128 atoms): 217 s on 16 vCPUs (AMD EPYC).", "RPBE single point, with a search for lower electronic states, in the DFT code (128 atoms): 160 s on 16 vCPUs (AMD EPYC)."]}